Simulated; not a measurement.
{"formula": "Ni4Ga3", "space_group": "R-3", "property": "electric field gradients and quadrupole couplings", "method": {"name": "r²SCAN", "program": "our DFT code", "known_error": "In our tests on 74 crystals, 83 quadrupole couplings of various elements lay typically 10% from the measured ones, and within 25% four times in five, though small ones can be far off."}, "notes": ["The gradients are for atoms at rest. Vzz is the tensor's principal value of largest size. A coupling is the size of eQVzz/h, for the isotope's tabulated quadrupole moment Q (Stone, IAEA, INDC(NDS)-0833, 2021). A site's number counts its element's sites in the structure's order."], "caution": "Some of these results are doubtful; see the notes after them.", "values": {"sites": {"Ni1": {"Vzz_1e21_V_per_m2": 0.74, "asymmetry": 0.0, "isotope": "61Ni", "quadrupole_coupling_size_MHz": 2.89, "highest_NQR_line_MHz": 1.45}, "Ni2": {"Vzz_1e21_V_per_m2": -3.26, "asymmetry": 0.0, "isotope": "61Ni", "quadrupole_coupling_size_MHz": 12.8, "highest_NQR_line_MHz": 6.38}, "Ni3": {"Vzz_1e21_V_per_m2": -1.78, "asymmetry": 0.25, "isotope": "61Ni", "quadrupole_coupling_size_MHz": 6.97, "highest_NQR_line_MHz": 3.52}, "Ga": {"Vzz_1e21_V_per_m2": -2.12, "asymmetry": 0.37, "Vzz_axis": "at 27° to its shortest bond (to Ni)", "isotope": "69Ga", "quadrupole_coupling_size_MHz": 8.78, "highest_NQR_line_MHz": 4.49}}}, "structure": {"cell": {"a": 10.701, "c": 4.956}, "sites": [["Ni", "3a", 0, 0, 0], ["Ni", "3b", 0, 0, 0.5], ["Ni", "18f", 0.0485, 0.2465, 0.1777], ["Ga", "18f", 0.0456, 0.2288, 0.6866]], "relaxed_in": "r²SCAN", "starting_structure": "a calculated one from the Alexandria database"}, "ground_state": {"method": "r²SCAN", "program": "our DFT code", "energy_above_hull_meV_per_atom": 42, "magnetic_order": "none"}, "notes_on_the_results": {"notes": ["By Löwdin's projections, Ga's p orbital along the axis of Vzz holds 0.89 electrons, and the two across it 0.82 each on average. These counts move charge from anions to cations, so they compare only between sites with like neighbours, and to about 0.03 electron. In our tests an imbalance of under 0.2 electron followed the gradient poorly.", "The gradient at Ni1, Ni2 and Ni3 is less sure than the known error says. In our repeats of gradients over 0.3 × 10²¹ V/m² that passed our other checks, our DFT code's and VASP's sizes differed by over a quarter at 17 of 48 sites of Ni and 12 of 44 of Ir, against 4% of all others.", "At Ni1, Ni2 and Ni3, a coarser mesh of k-points may change the gradient by up to a quarter, or by 0.04 × 10²¹ V/m² where it is small."]}, "run_times": {"this_property": ["Our DFT code, r²SCAN single point with electric field gradients, 2 runs (14 atoms): 12 s (640 k-points) and 33 s (1,372 k-points) on 16 vCPUs (AMD EPYC).", "Our DFT code, r²SCAN single point (14 atoms, 640 k-points): 24 s on 16 vCPUs (AMD EPYC).", "Together these used 18 vCPU-minutes."]}}